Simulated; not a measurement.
{"material": "amorphous SiO₂/largely crystalline HfO₂ with an oxide layer of 75% Ba and 25% Ge", "family": "dipole layers between amorphous silica and largely crystalline hafnia", "design": {"dopant": "Ba", "codopant": "Ge", "share": 25}, "added_cations_1e14_per_cm2": {"Ba": 5.44, "Ge": 1.81}, "method": "Learned potentials made this structure. NEP89 quenched the two films, and PET-MAD relaxed them, and then, with every mass set to 25 u, melted the middle of the stack at 5000 K, held it at 3200 K for 4.5 ps, cooled it to 1400 K in 9 ps and then to 100 K, and relaxed it. r²SCAN at 500 eV (PAW, Γ point, dipole correction) then relaxed it for up to 12 steps, towards 0.12 eV/Å. Atoms tagged 0 stayed where the potentials put them, and those tagged 2 moved as one body. The undoped stacks' and crystalline oxides' values were calculated beforehand in the DFT code, with the same PAW files. A threshold shift is the vacuum step of a blank, which is the same stack with a layer of HfO₂, less this stack's.", "check_against_measurements": "This method missed its check: for six elements, differences between mean shifts were 0.32 V off, where 0.25 was allowed and predicting no change gives 0.44. That supports a large change's direction, and not its size. The other quantities are unchecked. No measured shift was compared for Ba. No measured shift was compared for Ge.", "limits": "There is no silicon channel, gate metal or fixed charge, and the layer was put at the interface by hand. The potentials have no explicit long-range electrostatics. PET-MAD's energies favour large dipoles more than r²SCAN's do, so it probably exaggerates differences between layers. The slab's free faces can set its gap. The melt's height is fixed by an assumed volume for each oxide, which the added thickness mostly repeats.", "note": "This is one small glass. Its step scatters from glass to glass by 0.6 to 1.2 V, depending on the layer, so only the mean of many is a prediction. A state's shares are as the DFT code divides it among the atoms, and another division would give other shares.", "zero_of_the_shifts": "The blank only adds HfO₂ to HfO₂, which should shift nothing, yet its vacuum step lies 0.26 ± 0.05 V from that of the stack with no layer, for an unknown cause. So the zero of these shifts is unsure by about that much, and those from the blank were mostly more negative than the measured ones.", "threshold_shift_of_all_cells_V": {"mean": -1.152, "standard_error": 0.093, "cells": 126, "mean_from_the_stack_with_no_layer": -0.889}, "r2SCAN": {"vacuum_step_hafnia_less_silica_eV": 0.122, "slab_gap_eV": 3.359, "highest_filled_state_shares": {"O": 0.95, "Si": 0.0, "Hf": 0.04, "Ba": 0.0, "Ge": 0.01}, "lowest_empty_state_shares": {"O": 0.67, "Si": 0.28, "Hf": 0.0, "Ba": 0.04, "Ge": 0.0}, "threshold_shift_V": -1.098, "largest_force_left_eV_per_angstrom": 0.21, "dopants": {"Ba": {"effective_coordination_number": 4.58, "oxygen_bond_angstrom": 2.673, "share_of_its_oxygens_on_Si": 0.76, "share_of_its_oxygens_on_Hf": 0.28}, "Ge": {"effective_coordination_number": 3.85, "oxygen_bond_angstrom": 1.748, "share_of_its_oxygens_on_Si": 0.5, "share_of_its_oxygens_on_Hf": 0.5}}, "Si_O_Si_bridges": 39, "oxygens_on_one_Si": 17, "O_O_bonds": 0}, "structure_from_the_learned_potentials": {"cell_angstrom": [10.5, 10.5, 30.0], "elements": "O O O O O O Si O Si Si Si O O O O O Si Si Si O O O O O O Si Si Si O O O Si O O O O Si O O O O Si O O O O Si Si O O Si Si O O Si O O O O O Si Si Si Si O O O Si O O O Si O O Hf O O Hf O Hf O O O Hf O Hf O O O O Hf O Hf Hf Hf Hf O O O O O O Hf O O O Hf O Hf O O O O Hf O O Hf Hf O O O Hf O O Hf O Hf O O O Hf Hf O O O Hf Hf O O O O Hf O O O O Ba O Ba Ba O O O Ba Ge O O Ba O Ba Ge O", "tags": "101110011011010001010010011000100001011110010000100011110011111001010101211122122221221112212111211211222111121122221212211221122111221221112221111111111111111111", "positions_angstrom": [[0.945, 8.475, 12.201], [5.072, 6.774, 6.735], [7.507, 5.489, 9.864], [8.499, 4.388, 12.1], [2.909, 7.663, 10.304], [7.881, 7.636, 6.398], [1.552, 8.604, 6.74], [7.527, 7.948, 10.995], [3.753, 6.21, 10.091], [4.148, 9.952, 6.573], [7.579, 9.548, 11.42], [5.265, 6.647, 10.381], [2.979, 3.093, 6.642], [6.327, 10.024, 12.256], [3.766, 5.393, 8.465], [9.77, 1.144, 8.83], [4.413, 2.364, 6.874], [7.02, 6.543, 16.708], [8.202, 1.289, 9.233], [3.301, 5.183, 11.296], [1.189, 4.68, 8.224], [5.832, 3.13, 6.566], [0.88, 0.647, 12.442], [2.469, 7.542, 7.605], [9.342, 5.638, 5.677], [2.969, 5.655, 12.967], [0.044, 9.846, 12.726], [9.357, 4.074, 6.123], [6.7, 7.83, 8.589], [0.802, 9.751, 7.604], [0.642, 6.754, 10.232], [0.252, 5.694, 9.085], [4.373, 0.968, 6.025], [9.897, 6.681, 8.084], [2.63, 5.498, 6.142], [9.065, 9.706, 12.048], [3.447, 0.871, 9.027], [8.015, 2.728, 10.05], [0.843, 9.577, 9.986], [6.049, 3.099, 13.911], [1.513, 5.047, 13.227], [7.42, 2.819, 6.845], [1.883, 1.278, 8.843], [4.418, 4.662, 16.94], [0.444, 3.66, 6.035], [4.423, 2.023, 8.462], [1.805, 4.212, 6.767], [0.62, 0.262, 8.843], [9.249, 6.475, 18.982], [3.784, 10.035, 8.165], [9.432, 7.019, 6.544], [6.34, 7.835, 7.012], [4.095, 2.305, 15.523], [9.952, 4.547, 9.91], [6.788, 6.947, 9.952], [3.98, 4.817, 14.276], [8.34, 2.939, 5.437], [7.462, 1.465, 7.779], [8.681, 9.972, 18.756], [3.71, 0.73, 10.589], [4.476, 3.059, 14.18], [8.46, 4.307, 10.527], [4.294, 5.724, 15.739], [3.541, 6.37, 7.19], [8.438, 3.956, 7.521], [7.61, 0.062, 10.062], [2.795, 9.296, 5.867], [0.382, 9.961, 15.8], [5.598, 9.187, 6.448], [3.453, 7.139, 13.114], [0.24, 7.899, 6.001], [1.358, 8.159, 10.637], [7.717, 3.007, 22.544], [3.595, 1.323, 20.972], [2.347, 6.381, 20.329], [8.822, 4.744, 20.903], [7.716, 10.008, 22.545], [3.878, 1.254, 23.042], [9.845, 8.991, 16.738], [1.213, 6.502, 24.137], [7.76, 1.256, 24.502], [10.245, 6.504, 22.743], [10.244, 3.004, 22.745], [7.443, 3.041, 20.398], [2.507, 4.753, 24.513], [1.213, 3.002, 24.137], [0.399, 0.937, 16.398], [3.583, 8.372, 20.849], [8.85, 1.184, 20.825], [7.76, 4.755, 24.5], [6.467, 3.002, 24.131], [3.475, 10.232, 19.022], [9.13, 4.754, 23.029], [2.235, 3.023, 20.487], [4.877, 4.692, 18.982], [7.417, 9.943, 20.428], [0.067, 1.253, 24.558], [1.0, 4.667, 20.974], [7.644, 0.522, 16.252], [5.321, 1.252, 24.563], [7.263, 8.139, 17.056], [0.697, 10.135, 19.025], [1.213, 10.002, 24.138], [0.066, 4.754, 24.559], [2.467, 6.506, 22.556], [6.336, 1.286, 20.784], [10.269, 4.671, 19.386], [1.445, 5.514, 18.733], [4.859, 1.304, 19.386], [10.243, 10.003, 22.746], [1.054, 1.307, 20.783], [8.854, 3.037, 18.909], [4.991, 10.003, 22.75], [6.467, 6.502, 24.131], [2.508, 1.256, 24.514], [5.32, 8.252, 24.562], [4.7, 8.533, 19.065], [9.13, 1.253, 23.03], [6.096, 2.887, 18.78], [2.465, 3.008, 22.554], [7.718, 6.507, 22.544], [7.621, 6.475, 20.291], [1.08, 8.073, 20.515], [2.508, 8.255, 24.511], [3.88, 8.253, 23.04], [8.85, 8.325, 20.81], [10.296, 8.305, 18.966], [5.32, 4.753, 24.562], [7.759, 8.254, 24.499], [1.885, 9.266, 15.619], [2.129, 9.981, 20.494], [10.153, 1.31, 19.279], [0.066, 8.252, 24.559], [4.991, 3.003, 22.75], [6.606, 5.933, 18.208], [6.467, 10.002, 24.132], [9.131, 8.253, 23.029], [0.841, 2.918, 18.88], [6.013, 10.165, 18.888], [6.345, 4.822, 20.477], [4.992, 6.502, 22.748], [3.878, 4.752, 23.041], [2.465, 10.009, 22.555], [3.616, 4.686, 20.823], [4.223, 8.484, 17.122], [2.877, 6.52, 15.833], [2.034, 3.087, 16.546], [5.7, 6.508, 15.674], [3.744, 9.593, 12.935], [7.121, 2.952, 16.238], [10.248, 9.629, 14.312], [3.655, 2.59, 12.884], [8.186, 5.747, 15.953], [5.806, 2.058, 11.548], [2.616, 8.055, 16.682], [3.571, 2.934, 18.909], [1.462, 7.87, 17.936], [1.588, 2.805, 11.504], [4.01, 6.547, 19.101], [9.563, 6.023, 13.713], [8.153, 9.638, 17.023], [6.371, 8.093, 20.265]]}, "structure_after_r2SCAN": {"cell_angstrom": [10.5, 10.5, 30.0], "elements": "O O O O O O Si O Si Si Si O O O O O Si Si Si O O O O O O Si Si Si O O O Si O O O O Si O O O O Si O O O O Si Si O O Si Si O O Si O O O O O Si Si Si Si O O O Si O O O Si O O Hf O O Hf O Hf O O O Hf O Hf O O O O Hf O Hf Hf Hf Hf O O O O O O Hf O O O Hf O Hf O O O O Hf O O Hf Hf O O O Hf O O Hf O Hf O O O Hf Hf O O O Hf Hf O O O O Hf O O O O Ba O Ba Ba O O O Ba Ge O O Ba O Ba Ge O", "tags": "101110011011010001010010011000100001011110010000100011110011111001010101211122122221221112212111211211222111121122221212211221122111221221112221111111111111111111", "positions_angstrom": [[0.958, 8.474, 12.172], [5.072, 6.774, 6.735], [7.506, 5.481, 9.845], [8.503, 4.366, 12.089], [2.926, 7.674, 10.257], [7.881, 7.636, 6.398], [1.552, 8.604, 6.74], [7.518, 7.931, 10.987], [3.738, 6.211, 10.067], [4.148, 9.952, 6.573], [7.574, 9.536, 11.388], [5.26, 6.603, 10.374], [2.979, 3.093, 6.642], [6.332, 10.012, 12.231], [3.766, 5.393, 8.465], [9.77, 1.144, 8.83], [4.413, 2.364, 6.874], [6.916, 6.092, 16.433], [8.202, 1.289, 9.233], [3.206, 5.164, 11.193], [1.189, 4.68, 8.224], [5.832, 3.13, 6.566], [0.852, 0.637, 12.509], [2.469, 7.542, 7.605], [9.342, 5.638, 5.677], [2.856, 5.573, 12.848], [0.03, 9.812, 12.688], [9.357, 4.074, 6.123], [6.7, 7.83, 8.589], [0.802, 9.751, 7.604], [0.654, 6.768, 10.208], [0.252, 5.694, 9.085], [4.373, 0.968, 6.025], [9.897, 6.681, 8.084], [2.63, 5.498, 6.142], [9.083, 9.711, 11.941], [3.447, 0.871, 9.027], [8.029, 2.731, 10.026], [0.854, 9.584, 9.98], [5.829, 2.818, 13.796], [1.381, 4.986, 13.074], [7.42, 2.819, 6.845], [1.883, 1.278, 8.843], [4.309, 4.211, 16.577], [0.444, 3.66, 6.035], [4.423, 2.023, 8.462], [1.805, 4.212, 6.767], [0.62, 0.262, 8.843], [9.06, 6.044, 18.609], [3.784, 10.035, 8.165], [9.432, 7.019, 6.544], [6.34, 7.835, 7.012], [3.606, 1.894, 14.992], [9.943, 4.554, 9.899], [6.776, 6.933, 9.95], [3.83, 4.604, 14.027], [8.34, 2.939, 5.437], [7.462, 1.465, 7.779], [8.499, 9.561, 18.38], [3.718, 0.612, 10.556], [4.235, 2.842, 13.882], [8.453, 4.307, 10.523], [4.177, 5.401, 15.508], [3.541, 6.37, 7.19], [8.438, 3.956, 7.521], [7.596, 0.049, 10.023], [2.795, 9.296, 5.867], [0.19, 9.595, 15.771], [5.598, 9.187, 6.448], [3.356, 7.042, 13.075], [0.24, 7.899, 6.001], [1.388, 8.166, 10.619], [7.542, 2.576, 22.119], [3.426, 0.897, 20.554], [2.167, 6.018, 19.822], [8.653, 4.282, 20.479], [7.541, 9.577, 22.12], [3.703, 0.822, 22.616], [9.7, 8.443, 16.483], [1.038, 6.072, 23.711], [7.586, 0.824, 24.076], [10.07, 6.074, 22.317], [10.069, 2.573, 22.319], [7.31, 2.573, 19.982], [2.333, 4.322, 24.087], [1.038, 2.572, 23.712], [0.008, 0.504, 16.521], [3.407, 7.922, 20.415], [8.681, 0.778, 20.355], [7.585, 4.324, 24.074], [6.292, 2.571, 23.706], [3.331, 9.815, 18.614], [8.955, 4.323, 22.604], [2.057, 2.603, 20.072], [4.729, 4.236, 18.653], [7.244, 9.564, 20.034], [-0.108, 0.822, 24.132], [0.853, 4.286, 20.495], [7.478, -0.022, 15.799], [5.146, 0.821, 24.137], [7.118, 7.672, 16.808], [0.484, 9.626, 18.71], [1.038, 9.571, 23.712], [-0.109, 4.323, 24.133], [2.292, 6.075, 22.13], [6.147, 0.863, 20.394], [10.084, 4.241, 18.959], [1.204, 5.118, 18.199], [4.684, 0.877, 18.98], [10.068, 9.572, 22.32], [0.905, 0.887, 20.292], [8.684, 2.616, 18.435], [4.816, 9.572, 22.324], [6.292, 6.071, 23.705], [2.333, 0.825, 24.088], [5.145, 7.821, 24.137], [4.575, 8.108, 18.686], [8.956, 0.822, 22.604], [5.955, 2.448, 18.373], [2.29, 2.576, 22.129], [7.543, 6.076, 22.119], [7.418, 6.005, 19.911], [0.848, 7.612, 20.301], [2.333, 7.824, 24.086], [3.705, 7.822, 22.614], [8.685, 7.918, 20.404], [10.074, 7.85, 18.784], [5.145, 4.322, 24.137], [7.584, 7.823, 24.074], [1.7, 8.952, 15.602], [1.972, 9.539, 20.074], [10.032, 0.883, 18.744], [-0.109, 7.821, 24.134], [4.816, 2.572, 22.324], [6.492, 5.441, 17.894], [6.292, 9.571, 23.706], [8.956, 7.822, 22.604], [0.685, 2.532, 18.453], [5.868, 9.751, 18.493], [6.172, 4.351, 20.136], [4.817, 6.071, 22.322], [3.703, 4.322, 22.616], [2.29, 9.578, 22.13], [3.435, 4.285, 20.378], [4.183, 8.153, 16.711], [2.73, 6.148, 15.687], [1.868, 3.041, 16.279], [5.607, 6.117, 15.403], [3.743, 9.601, 13.062], [7.126, 2.504, 15.96], [10.145, 9.492, 14.232], [3.568, 2.612, 12.447], [8.106, 5.331, 15.683], [5.763, 1.98, 11.385], [2.531, 7.695, 16.537], [3.408, 2.516, 18.498], [1.659, 7.524, 18.02], [1.367, 2.803, 11.418], [3.917, 6.11, 18.654], [9.542, 6.087, 13.668], [7.982, 9.17, 16.696], [6.224, 7.668, 19.875]]}, "run_times": ["melt and quench of 2 cells with the learned potential PET-MAD, 64 runs (162 atoms): 2,371 to 5,927 s each on 4 vCPUs (AMD EPYC, Intel Xeon).", "r²SCAN relaxation, 126 runs (162 atoms): 121 to 983 s each on 16 vCPUs (AMD EPYC, Intel Xeon).", "HSE06 single point, 4 runs (162 atoms): 377 to 1,024 s each on 16 vCPUs (AMD EPYC, Intel Xeon).", "r²SCAN relaxation (162 atoms): 635 s on 16 vCPUs (AMD EPYC)."]}